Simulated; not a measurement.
{"formula": "KSrInCl6", "space_group": "P-31c", "property": "spin–orbit splittings at the band edges", "method": {"name": "r²SCAN with spin–orbit coupling", "program": "dft", "known_error": "In our tests on 11 semiconductors with no atom heavier than tellurium, r²SCAN's split-off energies were typically 5% under the measured ones (in Carrier and Wei, arXiv:cond-mat/0403409), while its gaps are usually too narrow, and its spin splittings have had only one test against measurement (Sakano et al., arXiv:1205.3005)."}, "notes": ["The bands, and so the gap, were made self-consistent with spin–orbit coupling, with no atom moved.", "The crystal has an inversion, which with time reversal keeps every level twofold, so no band's spins are split.", "Coordinates of k are in the reciprocal axes of the conventional cell.", "The remaining notes are on the crystal's structure and ground state.", "The gap of a halide in r²SCAN+rVV10 is typically 25 to 35% too narrow, by our tests."], "values": {"r²SCAN_gap_without_the_coupling_eV": 4.48, "r²SCAN_gap_with_the_coupling_eV": 4.48, "valence_top_at": "near k = (0.5, −0.25, 0.33)", "conduction_bottom_at": "Γ", "valence_spin_splitting_meV": 0, "valence_spin_splitting_coefficient_α_eV_Å": 0, "conduction_spin_splitting_meV": 0, "conduction_spin_splitting_coefficient_α_eV_Å": 0}, "structure": {"cell": {"a": 7.131, "c": 12.494}, "sites": [["K", "2b", 0, 0, 0], ["Sr", "2c", "1/3", "2/3", 0.25], ["In", "2d", "2/3", "1/3", 0.25], ["Cl", "12i", 0.0381, 0.3837, 0.6325]], "relaxed_in": "r²SCAN+rVV10", "starting_structure": "a calculated one from the Alexandria database"}, "ground_state": {"method": "r²SCAN+rVV10", "program": "dft", "energy_above_hull_meV_per_atom": 38, "magnetic_order": "none"}, "notes_on_the_results": {"notes": ["Without the coupling, neither edge is a threefold level that lies clear of the other bands, so no split-off energy is given."]}, "run_times": {"this_property": ["r²SCAN single point, 2 runs (18 atoms): 13 s (32 k-points) and 18 s (75 k-points) on 4 vCPUs (Intel Xeon).", "r²SCAN single point with band energies (18 atoms, 32 k-points, bands at 25 k-points): 9 s on 16 vCPUs (Intel Xeon).", "r²SCAN single point with band energies (18 atoms, 32 k-points, bands at 15 k-points): 19 s on 4 vCPUs (Intel Xeon).", "r²SCAN+SOC single point with band energies (18 atoms, 32 k-points, with a search for the band edges over many further k-points): 18 s on 16 vCPUs (Intel Xeon).", "Together these used 11 vCPU-minutes."]}}